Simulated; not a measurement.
{"formula": "Cr2TcAsO6", "space_group": "P1", "property": "orbital make-up of the electronic states", "method": {"name": "r²SCAN+U (U = 1 eV on Cr), with Löwdin's projections of the states", "program": "our DFT code", "known_error": "In our tests on eleven compounds of Cr to Ni, VASP's U, which acts on other orbitals than our DFT code's, gave the d states 1 to 9 points more of the valence edge, in one made the lowest empty state another band's, and moved the d states' centre up by up to 0.4 eV and the anion's p down by up to 0.6 in the five where those were compared, while another choice of orbitals often changes a share by 10 to 60% of itself."}, "notes": ["Our DFT code projects the states on free atoms' orbitals, made orthogonal by Löwdin's method, and our own script averages over energy, so counts and shares are approximate.", "A shell's centre is the mean energy of the middle 80% of its filled states, over all its element's atoms, and its marks are the means around their 10% and 90% points. Its count includes its share of the bonds, so a formally empty shell has one too.", "What a shell has below the lowest energy that is counted, as in the 2s bands of N, O and F, is left out, so its count can be short.", "Energies are from the valence-band top, and states are counted down to −12 eV, or −17 for As 4s. A shell may have gaps between its marks, so its centre is a mean and needn't be a level. Weight in a distant band can pull a mark far out, and the centre too.", "The U lowers the filled states of the shell that it acts on and raises the empty ones, so these figures depend on its size.", "The shares of the highest filled and the lowest empty state are means over any states that are degenerate with them. Those within 0.3 eV can differ, since a flatter band nearby can outweigh that state.", "The rest of the states lies in shells that aren't named, such as most elements' outer s, or in no orbital, as between the atoms. Most metals' empty p shells aren't projected on, so their neighbours' counts and shares take in part of that weight.", "The remaining notes are on the crystal's structure and ground state.", "r²SCAN+U can choose the wrong magnetic order, or give one to a crystal that really has none."], "caution": "The crystal's structure or ground state is in some doubt; see the notes after the results.", "structure": {"cell": {"a": 4.994, "b": 5.068, "c": 5.796, "alpha": 65.9, "beta": 88.61, "gamma": 60.92}, "sites": [["Cr", "1a", 0, 0, 0], ["Cr", "1a", 0.466, 0.0612, 0.4247], ["Tc", "1a", 0.6729, 0.6501, 0.026], ["As", "1a", 0.2175, 0.5631, 0.6261], ["O", "1a", 0.045, 0.5602, 0.2054], ["O", "1a", 0.2755, 0.815, 0.7603], ["O", "1a", 0.3882, 0.8662, 0.2134], ["O", "1a", 0.595, 0.1356, 0.7615], ["O", "1a", 0.7364, 0.1953, 0.2115], ["O", "1a", 0.9488, 0.4555, 0.7939]], "relaxed_in": "r²SCAN+U (U = 1 eV on Cr)", "starting_structure": "a calculated one from the Alexandria database"}, "values": {"filled_shells": {"Cr 3d": {"electrons_per_atom": 4.2, "centre_eV": -2.94, "lower_mark_eV": -6.4, "upper_mark_eV": -0.8}, "Tc 4d": {"electrons_per_atom": 4.9, "centre_eV": -3.93, "lower_mark_eV": -7.4, "upper_mark_eV": -0.8}, "As 4s": {"electrons_per_atom": 1.5, "centre_eV": -8.65, "lower_mark_eV": -11.8, "upper_mark_eV": -1.6}, "As 4p": {"electrons_per_atom": 1.6, "centre_eV": -6.24, "lower_mark_eV": -8.2, "upper_mark_eV": -1.9}, "O 2p": {"electrons_per_atom": 5.0, "centre_eV": -5.24, "lower_mark_eV": -7.7, "upper_mark_eV": -2.5}}, "shares_within_0.3_eV_of_the_valence_band_top_percent": {"Cr 3d": 68, "O 2p": 17, "Tc 4d": 7, "As 4p": 1, "the rest": 7}, "shares_within_0.3_eV_of_the_conduction_band_bottom_percent": {"Tc 4d": 47, "Cr 3d": 32, "O 2p": 12, "As 4p": 4, "the rest": 5}, "shares_of_the_highest_filled_state_percent": {"Cr 3d": 66, "O 2p": 21, "Tc 4d": 7, "the rest": 5}, "shares_of_the_lowest_empty_state_percent": {"Tc 4d": 47, "Cr 3d": 34, "O 2p": 11, "As 4p": 5, "the rest": 4}, "other_spins_edge_below_the_valence_band_top_eV": 0.52, "other_spins_edge_above_the_conduction_band_bottom_eV": 1.14, "top_and_bottom_have_opposite_spins": false}, "ground_state": {"method": "r²SCAN+U", "program": "our DFT code", "energy_above_hull_meV_per_atom": 270, "magnetic_order": "ferrimagnetic"}, "notes_on_the_results": {"notes": ["The remaining notes are on the crystal's structure and ground state.", "The electrons with a U may settle in several states, and this is the lowest that a search found in this cell.", "The crystal has moments on Tc, which has no U, and in our tests on such compounds the gap in r²SCAN+U was typically a third of HSE06's."]}, "run_times": {"this_property": ["Our DFT code, r²SCAN+U single point with density of states (10 atoms, 336 k-points, 2,002-point k-mesh for the density of states, spin-polarised): 99 s on 16 vCPUs (AMD EPYC)."]}}